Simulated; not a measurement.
{"formula": "MnS", "space_group": "Fm-3m", "property": "the elastic constants, and the bulk, shear and Young's moduli, in a hybrid", "method": {"name": "small strains in a hybrid, starting from the crystal as relaxed in HSEsol", "program": "dft", "run_in": "HSEsol", "as_run": ["The DFT code strained the relaxed crystal in HSEsol. Its stresses aren't corrected for its coarse k-mesh, since r²SCAN may not hold this insulator's state."], "in_general": "The crystal is strained slightly along each independent direction, in the hybrid that relaxed it and its own magnetic order. Each cell's atoms are relaxed on a coarse k-mesh, and r²SCAN's change of stress on a fine one corrects for that, except in a magnetic or correlated insulator, or where a strain nearly closes r²SCAN's gap. The moduli are Hill's means at 0 K. The DFT code relaxes the crystal and each strained cell's atoms, and gives the stresses. Our own scripts combine them and fit the constants."}, "caution": "Some of these results are doubtful; see the notes after them.", "structure": {"cell": {"a": 5.151}, "sites": [["Mn", "4a", 0, 0, 0], ["S", "4b", 0.5, 0.5, 0.5]], "relaxed_in": "HSEsol", "starting_structure": "a measured one from the Crystallography Open Database"}, "values": {"bulk_modulus_in_GPa": 88, "shear_modulus_in_GPa": 50, "Young's_modulus_in_GPa": 126}, "notes_on_the_results": {"notes": ["The DFT code strained the relaxed crystal in HSEsol. Its stresses aren't corrected for its coarse k-mesh, since r²SCAN may not hold this insulator's state.", "Elastic constants in GPa (atoms relaxed under strains of about 1%, averaged over magnetic domains): C₁₁ = 161, C₁₂ = 52.4, C₄₄ = 47.1.", "A polycrystal, by Hill's mean: bulk modulus 88.4 GPa, shear modulus 49.8 GPa, Young's modulus 126 GPa, Poisson's ratio 0.26."]}, "run_times": {"this_calculation": ["HSEsol relaxation in a fixed cell for the elastic constants, 5 runs (4 atoms, 108 k-points, spin-polarised, 1 step): 12 to 28 s each on 16 vCPUs, summing to 1.9 min."]}}